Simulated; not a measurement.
{"formula": "Hf4AlC2S", "space_group": "P-6m2", "property": "electron–phonon coupling and superconductivity", "method": {"name": "Harmonic phonons and their coupling to the electrons by linear response in PBEsol, with spin–orbit coupling, and then the isotropic Eliashberg equations, with an assumed μ* of 0.13, the conventional value (arXiv:cond-mat/9604124), which we take at the phonons' root mean square energy", "program": "dft", "known_error": "In our tests on 11 heavy superconductors it gave 0.4 to 3.4 times the measured transition temperatures, and typically 0.8 times."}, "notes": ["The mesh of phonons stands for a supercell 13 Å wide. The electrons' smearing of 0.4 eV, with which the phonons were calculated, can hide a weak charge-density wave. For the sums over the Fermi surface, the phonons and their coupling were interpolated onto a much denser mesh.", "With an eighth of the points on the mesh for the Fermi surface, λ comes out within 1%. The full mesh's density of states is within 3% of the converged one. The phonons' own mesh wasn't refined. At q = (0, 0, 0.5) and q = (0.5, 0, 0.5) in the reciprocal axes of the cell that is given, where a distortion would double the primitive cell, the phonons are merely interpolated, so an instability there could be missed.", "A transition temperature of zero means that none was found down to 0.1 K.", "It's in PBEsol since we don't run r²SCAN's linear response with spin–orbit coupling."], "caution": "Some of these results are doubtful; see the notes after them.", "structure": {"cell": {"a": 3.323, "c": 13.15}, "sites": [["Hf", "2g", 0, 0, 0.3616], ["Hf", "2h", "1/3", "2/3", 0.1753], ["Al", "1a", 0, 0, 0], ["C", "2i", "2/3", "1/3", 0.2697], ["S", "1d", "1/3", "2/3", 0.5]], "relaxed_in": "r²SCAN", "starting_structure": "a calculated one from the Open Quantum Materials Database"}, "values": {"electron_phonon_coupling_lambda": 0.21, "lambda_by_the_element_that_moves": {"Hf": 0.14, "Al": 0.03, "C": 0.03, "S": 0.01}, "three_lowest_branches_share_of_lambda_percent": 14, "most_strongly_coupled_share_of_the_zone_that_gives_half_of_lambda_percent": 39, "superconducting_temperature_K": 0.0, "superconducting_temperature_at_other_mu_star_K": {"0.10": 0, "0.16": 0}, "superconducting_temperature_anisotropic_K": 0.0, "sommerfeld_coefficient_with_phonon_enhancement_mJ_per_K2_per_mol_of_formula_units": 5.4, "states_of_both_spins_at_fermi_level_per_eV_per_atom": 0.24, "plasma_energy_eV": 3.2, "root_mean_square_fermi_speed_1e6_m_per_s": 0.5, "coupling_weighted_logarithmic_mean_phonon_energy_meV": 23, "coupling_weighted_root_mean_square_phonon_energy_meV": 32, "lambda_times_mean_square_phonon_energy_meV2": 220, "phonon_energy_below_which_half_of_lambda_lies_meV": 21, "highest_phonon_energy_meV": 79}, "ground_state": {"method": "r²SCAN", "program": "dft", "energy_above_hull_meV_per_atom": 11, "magnetic_order": "none"}, "notes_on_the_results": {"notes": ["The values aren't for the structure given, but for the one to which it relaxes again in PBEsol without spin–orbit coupling, where its volume is 2.1% smaller."]}, "run_times": {"this_property": ["PBEsol single point, 2 runs (8 atoms): 10 s (98 k-points) and 26 s (900 k-points) on 4 vCPUs (Intel Xeon).", "PBEsol relaxation (8 atoms, 363 k-points, 5 steps): 22 s on 4 vCPUs (Intel Xeon).", "PBEsol+SOC DFPT electron–phonon coupling with its ground state, Boltzmann resistivity and Eliashberg equations (8 atoms, 432 k-points, 16-point q-mesh, 8,192-point fine k- and q-mesh): 61 min on 60 vCPUs (Intel Xeon).", "Together these used 61 vCPU-hours."]}}